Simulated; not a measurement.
{"formula": "Ta5VC6", "space_group": "C2/m", "property": "vacancy", "of": {"defect": "V vacancy", "charge": 0}, "method": {"name": "r²SCAN supercell, relaxed in a fixed cell", "program": "dft", "known_error": "In 25 pure metals the vacancy's energy was 0.3 eV from the measured one on average and up to 1.1 eV off; no alloy or metallic compound was checked, and of magnetic compounds only two oxides, whose O vacancies were 0.3 and 0.9 eV too high."}, "notes": ["It is in an antiferromagnetic supercell of 72 atoms that repeats every 9.4 Å.", "In the compound the chemical potential of V is at most its element's, and wherever it is lower, the vacancy costs less by as much.", "The values leave out spin–orbit coupling.", "The remaining notes are on the crystal's structure and ground state.", "r²SCAN can give a metal moments that are too large, or that the real one lacks, and can choose the wrong order."], "structure": {"cell": {"a": 5.424, "b": 9.405, "c": 5.418, "beta": 109.38}, "sites": [["Ta", "2a", 0, 0, 0], ["Ta", "4g", 0, 0.337, 0], ["Ta", "4h", 0, 0.1658, 0.5], ["V", "2d", 0, 0.5, 0.5], ["C", "4i", 0.2518, 0, 0.7478], ["C", "8j", 0.2488, 0.3339, 0.7489]], "relaxed_in": "r²SCAN", "starting_structure": "a calculated one from the Alexandria database"}, "values": {"formation_energy_with_its_atom_put_in_its_element_eV": 3.39, "the_same_with_no_atom_moved_eV": 3.84, "element_as": "bcc V (space group Im-3m)", "change_of_net_moment_muB": 1.3}, "ground_state": {"method": "r²SCAN", "program": "dft", "energy_above_hull_meV_per_atom": 19, "magnetic_order": "antiferromagnetic"}, "notes_on_the_results": {"notes": ["Relaxing moves the nearest atoms: 6 C by 0.06 Å outwards.", "A learned potential (PET-OMat) gave DFT its first guess, and found no other low minimum by pushing the atoms around this vacancy. Six further starting structures for DFT had two opposite C inside the vacancy as a dimer, which published calculations find lowest in rock-salt carbides of Ti, Zr, Hf and V, though not of Nb or Ta (Smirnova et al., arXiv:2310.04841). Those gave no lower form. Also relaxed: the same site from a starting structure with a dimer, 4.66 eV higher (its largest move is C's 2.33 Å and its shortest new contact is C–C at 1.47 Å); the same site from a starting structure with a dimer, 4.68 eV higher (its largest move is C's 2.32 Å and its shortest new contact is C–C at 1.48 Å); the same site from a starting structure with a dimer, 4.73 eV higher (its largest move is C's 2.31 Å and its shortest new contact is C–C at 1.48 Å); the same site from a starting structure with a dimer, 4.78 eV higher; the same site from a starting structure with a dimer, 4.80 eV higher; the same site from a starting structure with a dimer, 4.82 eV higher. That comparison is only on the relaxation's coarser k-points."]}, "run_times": {"this_property": ["The learned potential PET-OMat, relaxations of a supercell with a vacancy (71 atoms, 1 defect position): 39 s on 16 vCPUs (Intel Xeon).", "r²SCAN relaxation in a fixed cell, 8 runs (3×3×3 k-mesh, spin-polarised): from 41 s (72 atoms, 5 steps) to 3.0 min (71 atoms, 7 steps) on 16 vCPUs, summing to 13 min.", "r²SCAN single point, 4 runs (spin-polarised): from 20 s (24 atoms, 81 k-points) to 9.1 min (71 atoms, 180 k-points) on 16 vCPUs (Intel Xeon), summing to 15 min.", "Together these used 7.6 vCPU-hours.", "Its runs, timed or not, include those on the perfect crystal, but not any shared ones behind its element's energy."]}}